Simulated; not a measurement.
{"formula": "GdSBr", "space_group": "P2_1/c", "property": "electric field gradients and quadrupole couplings", "method": {"name": "r²SCAN+rVV10", "program": "dft", "known_error": "In our tests on 74 crystals, none a known magnet or with a U, 83 quadrupole couplings lay typically 10% from the measured ones, but small ones can be far off, and in four salts with nearly degenerate d orbitals Fe's Mössbauer splittings were mostly 1.6 to 3 times too large."}, "notes": ["The gradients are for atoms at rest. Vzz is the tensor's principal value of largest size. A coupling is the size of eQVzz/h, for the isotope's tabulated quadrupole moment Q (Stone, IAEA, INDC(NDS)-0833, 2021).", "Spin–orbit coupling is left out, which can move the gradients at and beside Gd. In our tests it moved some heavy elements' by next to nothing, and Bi's in Bi₂Se₃ by over half.", "The gradient at Gd is less sure than the known error says: in our tests on three metals, Gd's was 0.4 to 1.6 times the measured one.", "The gradients are those of the magnetic state, whose order, uneven filling of the orbitals or slight distortion can give a site a gradient or an asymmetry that the structure's symmetry forbids. Where it makes a site's atoms differ, the largest is given. An NQR line leaves out the hyperfine field of that order, which would split it.", "The remaining notes are on the crystal's structure and ground state.", "The gap in r²SCAN+rVV10 is typically 20 to 30% too narrow, by our tests.", "r²SCAN+rVV10 can choose the wrong magnetic order, or give one to a crystal that really has none."], "caution": "Some of these results are doubtful; see the notes after them.", "values": {"sites": {"Gd": {"Vzz_1e21_V_per_m2": 9.29, "asymmetry": 0.78, "isotope": "155Gd", "quadrupole_coupling_size_MHz": 285, "highest_NQR_line_MHz": 157}, "S": {"Vzz_1e21_V_per_m2": -1.26, "asymmetry": 0.89, "isotope": "33S", "quadrupole_coupling_size_MHz": 2.12, "highest_NQR_line_MHz": 1.19}, "Br": {"Vzz_1e21_V_per_m2": -11.3, "asymmetry": 0.83, "Vzz_axis": "at 79° to its shortest bond (to Gd)", "isotope": "79Br", "quadrupole_coupling_size_MHz": 84.6, "highest_NQR_line_MHz": 46.9}}}, "structure": {"cell": {"a": 6.783, "b": 6.93, "c": 6.786, "beta": 99.21}, "sites": [["Gd", "4e", 0.1803, 0.0372, 0.2903], ["S", "4e", 0.0577, 0.7393, 0.5077], ["Br", "4e", 0.4161, 0.117, 0.7126]], "relaxed_in": "r²SCAN+rVV10", "starting_structure": "a calculated one from the Materials Project"}, "ground_state": {"method": "r²SCAN+rVV10", "program": "dft", "energy_above_hull_meV_per_atom": 0, "magnetic_order": "antiferromagnetic", "kind_of_order_is_decided_in_this_method": false}, "notes_on_the_results": {"notes": ["By Löwdin's projections, Br's p orbital along the axis of Vzz holds 1.87 electrons, and the two across it 1.77 each on average. These counts move charge from anions to cations, so they compare only between sites with like neighbours, and to about 0.03 electron. In our tests an imbalance of under 0.2 electron followed the gradient poorly.", "Where the asymmetry is near 1, Vzz's sign and axis say little.", "The remaining notes are on the crystal's structure and ground state.", "The magnetic order is undecided, since the lowest states are too close to rank with confidence."]}, "run_times": {"this_property": ["r²SCAN+rVV10 single point with electric field gradients (12 atoms, 126 k-points, spin-polarised): 1.7 min on 16 vCPUs (Intel Xeon).", "r²SCAN+rVV10 single point (12 atoms, 126 k-points, spin-polarised): 2.1 min on 16 vCPUs (Intel Xeon).", "Together these used 62 vCPU-minutes."]}}